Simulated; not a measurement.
{"formula": "K2MgCuH5", "space_group": "Cmc2_1", "property": "effective masses", "method": {"name": "r²SCAN without spin–orbit coupling or phonons, as the bare bands' conductivity masses, averaged over each edge's carriers at 300 K", "program": "The DFT code and BoltzTraP2 26.3.1", "known_error": "In our tests against HSE06 with spin–orbit coupling, r²SCAN's mean masses were 8% off for the electrons of 12 semiconductors and 13% off for the holes of nine, which were mostly too light."}, "notes": ["A carrier's mass is the harmonic mean over directions.", "The distance to the next band is the least at one k-point, among the states within 0.1 eV of the edge.", "Coordinates of k are in the reciprocal axes of the conventional cell.", "The remaining notes are on the crystal's structure and ground state.", "The gap in r²SCAN is typically 20 to 30% too narrow, by our tests."], "structure": {"cell": {"a": 3.186, "b": 14.588, "c": 11.257}, "sites": [["K", "4a", 0, 0.1048, 0], ["K", "4a", 0, 0.1342, 0.3323], ["Mg", "4a", 0, 0.1888, 0.6375], ["Cu", "4a", 0, 0.4355, 0.2471], ["H", "4a", 0, 0.0479, 0.6737], ["H", "4a", 0, 0.3058, 0.0215], ["H", "4a", 0, 0.3152, 0.6581], ["H", "4a", 0, 0.3243, 0.2619], ["H", "4a", 0, 0.4965, 0.3646]], "relaxed_in": "r²SCAN", "starting_structure": "a calculated one from the Alexandria database"}, "values": {"electron_mass_mₑ": 1.0, "electron_masses_by_direction_mₑ": {"along a": 0.61, "along b": 1.2, "along c": 2.2}, "electron_density_of_states_mass_mₑ": 2.5, "effective_density_of_conduction_states_at_300_K_per_cm3": 1e+20, "conduction_bottom_at": "near k = (0.41, 0.16, 0)", "distance_to_the_next_conduction_band_eV": 0.0, "hole_mass_mₑ": 1.5, "hole_masses_by_direction_mₑ": {"along a": 0.73, "along c": 2.4, "along b": 4.7}, "hole_density_of_states_mass_mₑ": 2.9, "effective_density_of_valence_states_at_300_K_per_cm3": 1.2e+20, "valence_top_at": "near k = (0.27, 1, 0)", "distance_to_the_next_valence_band_eV": 0.06}, "ground_state": {"method": "r²SCAN", "program": "dft", "energy_above_hull_meV_per_atom": 74, "magnetic_order": "none"}, "run_times": {"this_property": ["r²SCAN single point with band energies, 6 runs (18 atoms, 48 k-points): from 5 s (bands at 59 k-points) to 41 s (bands at 320 k-points) on 16 vCPUs, summing to 2.0 min.", "r²SCAN single point with band energies (18 atoms, 48 k-points, bands at 1 k-point): 23 s on 4 vCPUs (Intel Xeon).", "BoltzTraP2, band interpolation and Boltzmann transport (18 atoms, 4 bands, 566 irreducible k-points): 14 s on 4 vCPUs (AMD EPYC).", "Together these used 34 vCPU-minutes."]}}